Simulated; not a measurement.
{"formula": "NaCeOsH6", "space_group": "F-43m", "property": "orbital make-up of the electronic states", "method": {"name": "r²SCAN, with Löwdin's projections of the states", "program": "our DFT code", "known_error": "In our tests on 61 crystals, our DFT code and VASP agreed within 0.05 eV on a centre and 1 point on a share nine times in ten, but another choice of orbitals often changes a share by 10 to 60% of itself, and typically moves a centre by 0.1 eV, or by 0.3 for an early metal's d and 0.7 for a metal's p."}, "notes": ["Our DFT code projects the states on free atoms' orbitals, made orthogonal by Löwdin's method, and our own script averages over energy, so counts and shares are approximate.", "A shell's centre is the mean energy of the middle 80% of its filled states, over all its element's atoms, and its marks are the means around their 10% and 90% points. Its count includes its share of the bonds, so a formally empty shell has one too.", "Energies are from the valence-band top, and states are counted down to −12 eV, or −17 for Ce 5d. A shell may have gaps between its marks, so its centre is a mean and needn't be a level. Weight in a distant band can pull a mark far out, and the centre too.", "The shares of the highest filled and the lowest empty state are means over any states that are degenerate with them. Those within 0.3 eV can differ, since a flatter band nearby can outweigh that state.", "The rest of the states lies in shells that aren't named, such as most elements' outer s, or in no orbital, as between the atoms. Most metals' empty p shells aren't projected on, so their neighbours' counts and shares take in part of that weight.", "The d shell of Ce is wide enough to take in part of the neighbours' states, so its weight in the filled states can be too high.", "These states are calculated without spin–orbit coupling, which would split Ce 4f and Os 5d.", "The remaining notes are on the crystal's structure and ground state.", "r²SCAN leaves the 4f electron of trivalent Ce at the Fermi level, which can make an insulator a metal. A partly filled 4f shell has several states in r²SCAN, and a calculation can end in one that is up to 0.1 eV per atom above the lowest.", "r²SCAN can choose the wrong magnetic order, or give one to a crystal that really has none."], "caution": "The crystal's structure or ground state is in some doubt; see the notes after the results.", "values": {"filled_shells": {"Ce 5d": {"electrons_per_atom": 1.8, "centre_eV": -3.94, "lower_mark_eV": -6.6, "upper_mark_eV": -1.8}, "Ce 4f": {"electrons_per_atom": 1.2, "centre_eV": -0.29, "lower_mark_eV": -2.5, "upper_mark_eV": 0.0}, "Os 5d": {"electrons_per_atom": 7.2, "centre_eV": -2.72, "lower_mark_eV": -6.0, "upper_mark_eV": -1.7}, "H 1s": {"electrons_per_atom": 1.2, "centre_eV": -4.68, "lower_mark_eV": -7.1, "upper_mark_eV": -3.2}}, "shares_within_0.3_eV_of_the_valence_band_top_percent": {"Ce 4f": 95, "Os 5d": 3, "the rest": 1}, "shares_within_0.3_eV_of_the_conduction_band_bottom_percent": {"Ce 4f": 96, "Ce 5d": 1, "Os 5d": 1, "the rest": 1}, "shares_of_the_highest_filled_state_percent": {"Ce 4f": 94, "Os 5d": 5, "Ce 5d": 1, "the rest": 1}, "shares_of_the_lowest_empty_state_percent": {"Ce 4f": 86, "Os 5d": 6, "Ce 5d": 5, "H 1s": 2, "the rest": 1}, "other_spins_edge_below_the_valence_band_top_eV": 1.57, "other_spins_edge_above_the_conduction_band_bottom_eV": 0.49, "top_and_bottom_have_opposite_spins": false}, "structure": {"cell": {"a": 7.258}, "sites": [["Na", "4a", 0, 0, 0], ["Ce", "4b", 0.5, 0.5, 0.5], ["Os", "4c", 0.25, 0.25, 0.25], ["H", "24g", 0.0138, 0.25, 0.25]], "relaxed_in": "r²SCAN", "starting_structure": "a calculated one, made by putting other elements into a structure from the Materials Project or the Crystallography Open Database and relaxing it with the learned potential PET-OMat"}, "ground_state": {"method": "r²SCAN", "program": "our DFT code", "energy_above_hull_meV_per_atom": 0, "magnetic_order": "ferromagnetic", "kind_of_order_is_decided_in_this_method": false}, "notes_on_the_results": {"notes": ["The remaining notes are on the crystal's structure and ground state.", "The magnetic order is undecided, since the lowest states are too close to rank with confidence.", "The gap depends on the order: in r²SCAN and on the same k-points, another state, with opposed spins and no net moment, has a gap that is 0.05 eV wider.", "Beside the open 4f shell of trivalent Ce, the gap in r²SCAN usually opens at the 4f levels, and one of this size was typically a third of HSE06's in our tests."]}, "run_times": {"this_property": ["Our DFT code, r²SCAN single point with density of states (9 atoms, 7×7×7 k-mesh, 13×13×13 k-mesh for the density of states, spin-polarised): 20 s on 16 vCPUs (Intel Xeon)."]}}